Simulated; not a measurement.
{"formula": "CrSi2", "space_group": "P6_222", "property": "lattice thermal conductivity", "of": {"temperature_K": 300}, "method": {"name": "the phonons' Boltzmann equation with three-phonon, four-phonon and isotope scattering, and wave-like tunnelling between branches, on forces from r²SCAN", "program": "The DFT code, phono3py 4.13 and FourPhonon 1.3, with our own scripts for the force constants", "known_error": "In our test of r²SCAN near 300 K on 44 crystals that are bonded in three dimensions, it lay typically 13% above single crystals' measured values and 50% above polycrystals', and one in ten was off by a factor of 2."}, "notes": ["The conductivity is a mean over directions, for the perfect lattice as it is at 0 K, whether or not that survives to this temperature.", "The force constants were fitted to the forces in 100 randomly displaced supercells, with Born charges found by perturbation theory with r²SCAN.", "The strongest bonds set the cubic forces' share, which says little of a loosely held atom.", "The carriers' medians are weighted by the heat that each mode carries, and that of the free path needn't be the product of the other two. These medians follow whichever modes still carry the heat, so more scattering can raise them.", "Branches are counted from the lowest at each wavevector.", "The phonons' mesh has 1,089 wavevectors, and a listed mode's share of the heat is that of all its equivalent wavevectors together. The modes nearest Γ also stand for the longer waves that the mesh misses, so their shares, and those of the lowest frequencies, depend on the mesh.", "Tunnelling between branches is in the conductivity, and is left out of the shares of the heat and of the medians. Tunnelling isn't calculated again for any figure in grains, with one isotope or without four-phonon scattering.", "The grains' walls are taken to scatter every phonon.", "Wavevectors q are in the reciprocal axes of the conventional cell.", "The remaining notes are on the crystal's structure and ground state.", "A real form can lie above another if it is made at high pressure or temperature. DFT can also misrank two forms, as r²SCAN puts rutile above anatase, and hcp Co above bcc.", "r²SCAN puts the magnetic metals Cr, Fe and Co too low in energy beside many of their compounds, so one that has been made can seem unstable, most of all where that element is among its competing phases.", "In an intermetallic compound, boride, carbide or silicide of a transition metal, the gap in r²SCAN can be too wide as well as too narrow."], "caution": "The crystal's structure or ground state is in some doubt; see the notes after the results.", "values": {"conductivity_W_per_m_K": 28, "conductivity_by_axis_W_per_m_K": {"a": 25, "b": 25, "c": 34}, "isotopically_pure_conductivity_W_per_m_K": 30, "conductivity_in_100_nm_grains_W_per_m_K": 18, "lattice_thermal_diffusivity_mm2_per_s": 9.8, "isochoric_heat_capacity_MJ_per_m3_K": 2.88, "heat_carriers": {"median_free_path_nm": 39, "median_speed_km_per_s": 4.9, "median_lifetime_ps": 8.9, "percent_of_heat_capacity_that_carries_half_the_heat": 2.3}, "frequency_below_which_heat_is_carried_cm-1": {"50%": 168, "90%": 331}, "percent_of_heat_by_frequency_cm-1": {"0 to 50": 8, "50 to 100": 20, "100 to 150": 15, "150 to 200": 19, "200 to 250": 14, "250 to 300": 10, "300 to 350": 8, "350 to 400": 5, "over 400": 2}, "percent_of_heat_by_branch": {"1": 19, "2": 21, "3": 24, "4": 4, "5": 3, "6": 6, "7 to 27": 23}, "modes_that_carry_the_most_heat": [{"branch": 3, "at": "q = (1/11, 0, 1/9)", "equivalent_wavevectors": 12, "frequency_cm-1": 92, "speed_km_per_s": 9.0, "lifetime_ps": 24, "percent_of_heat": 4.6}, {"branch": 3, "at": "q = (1/11, 0, 0)", "equivalent_wavevectors": 6, "frequency_cm-1": 75, "speed_km_per_s": 9.1, "lifetime_ps": 25, "percent_of_heat": 3.1}, {"branch": 1, "at": "q = (1/11, 0, 0)", "equivalent_wavevectors": 6, "frequency_cm-1": 46, "speed_km_per_s": 5.6, "lifetime_ps": 62, "percent_of_heat": 3.0}, {"branch": 2, "at": "q = (1/11, 0, 1/9)", "equivalent_wavevectors": 12, "frequency_cm-1": 58, "speed_km_per_s": 5.8, "lifetime_ps": 25, "percent_of_heat": 2.1}, {"branch": 2, "at": "q = (1/11, 0, 0)", "equivalent_wavevectors": 6, "frequency_cm-1": 48, "speed_km_per_s": 5.9, "lifetime_ps": 35, "percent_of_heat": 1.9}, {"branch": 3, "at": "q = (1/11, 0, 2/9)", "equivalent_wavevectors": 12, "frequency_cm-1": 130, "speed_km_per_s": 8.6, "lifetime_ps": 13, "percent_of_heat": 1.8}, {"branch": 1, "at": "q = (0, 0, 1/9)", "equivalent_wavevectors": 2, "frequency_cm-1": 33, "speed_km_per_s": 5.6, "lifetime_ps": 130, "percent_of_heat": 1.5}, {"branch": 1, "at": "q = (1/11, 0, 1/9)", "equivalent_wavevectors": 12, "frequency_cm-1": 57, "speed_km_per_s": 5.6, "lifetime_ps": 20, "percent_of_heat": 1.5}], "heat_capacity_weighted_anharmonic_linewidth_percent_of_frequency": 0.33, "cubic_forces_at_classical_thermal_displacements_percent_of_harmonic": 11, "four_phonon_percent_of_heat_carrying_phonons_scattering": 5, "tunnelling_percent_of_conductivity": 1}, "measured": ["The measured thermal conductivity of the lattice is 11.7 W/(m K), at 94% of full density, at 300 K, from the total less carriers' part, on a sintered polycrystal (Nakasawa, thesis, 2019).", "The measured thermal conductivity of the lattice is 14.5 W/(m K), along c, at 300 K, on a single crystal (quoted by Nakasawa, thesis, 2019).", "The measured thermal conductivity of the lattice is 10.5 W/(m K), in the basal plane, at 300 K, on a single crystal (quoted by Nakasawa, thesis, 2019).", "Defects scatter too, so a real sample's value tends to lie below a perfect crystal's.", "Measured: thermal conductivity 10.6 W/(m K) (293 K)."], "structure": {"cell": {"a": 4.365, "c": 6.314}, "sites": [["Cr", "3c", 0.5, 0, 0], ["Si", "6i", 0.1661, 0.3322, 0]], "relaxed_in": "r²SCAN", "starting_structure": "a measured one from the Crystallography Open Database"}, "ground_state": {"method": "r²SCAN", "program": "dft", "energy_above_hull_meV_per_atom": 21, "magnetic_order": "none"}, "notes_on_the_results": {"notes": ["The conductivity would be 6% higher without four-phonon scattering, and 2% lower in the relaxation-time approximation.", "Our own correction for the longest sound waves, which phono3py's mesh samples poorly, gives 9% of the conductivity.", "A separate calculation of its harmonic spectrum, by frozen waves, found no imaginary mode at its own wavevectors.", "The remaining notes are on the crystal's structure and ground state.", "The crystal lies 21 meV per atom above another structure of this formula, one from the Materials Project in space group I4/mmm."]}, "run_times": {"this_property": ["Drawing of randomly displaced supercells: 2 s on 4 vCPUs (AMD EPYC).", "r²SCAN single point, 62 runs: from 11 s (36 atoms, 24 k-points) to 45 s (45 atoms, 12 k-points) on 16 vCPUs, summing to 21 min.", "r²SCAN single point, 42 runs: from 16 s (27 atoms, 24 k-points) to 40 s (36 atoms, 18 k-points) on 4 vCPUs (AMD EPYC), summing to 20 min.", "r²SCAN DFPT permittivity and Born charges with their ground state (9 atoms, 486 k-points, 600-point k-mesh for the field's response in a reduced basis): 81 s on 16 vCPUs (AMD EPYC).", "phono3py and FourPhonon, phonon Boltzmann transport with three-phonon scattering and randomly sampled four-phonon processes, after a fit of force constants to given forces (9 atoms, 1,089 three-phonon q-points): 1.7 min on 16 vCPUs (Intel Xeon).", "Together these used 7.7 vCPU-hours."]}}